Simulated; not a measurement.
{"formula": "Na2Mo3Te3O16", "space_group": "C2", "property": "band gap", "method": {"name": "HSE06, without phonons or spin–orbit coupling, but for the values that name the coupling", "program": "dft", "known_error": "In our tests on 25 oxides of early transition metals to which it gave 2 to 4 eV, HSE06 missed the measured gap, mostly an edge of absorption, by 0.4 eV on average, and was usually too wide."}, "notes": ["HSE06's band edges were sought on its k-mesh, at points where the ground state's bands lie at or near their edges, and where its own levels pointed to a narrower gap. So a place that symmetry doesn't fix is usually taken from those bands, and is only rough.", "The change that spin–orbit coupling makes to the gap is from HSE06 made self-consistent with it.", "Coordinates of k are in the reciprocal axes of the conventional cell."], "structure": {"cell": {"a": 10.382, "b": 11.29, "c": 7.301, "beta": 127.9}, "sites": [["Na", "2a", 0, 0, 0], ["Na", "2b", 0, 0.3991, 0.5], ["Mo", "2a", 0, 0.4961, 0], ["Mo", "4c", 0.227, 0.6572, 0.4795], ["Te", "2b", 0, 0.9078, 0.5], ["Te", "4c", 0.2194, 0.7454, 1.0005], ["O", "4c", 0.0274, 0.6504, 0.8388], ["O", "4c", 0.0529, 0.4028, 0.8673], ["O", "4c", 0.0629, 0.1595, 0.3244], ["O", "4c", 0.0977, 0.8863, 0.8427], ["O", "4c", 0.1622, 0.794, 0.5693], ["O", "4c", 0.1871, 0.5541, 0.6126], ["O", "4c", 0.2153, 0.5432, 0.2643], ["O", "4c", 0.2416, 0.7848, 0.2656]], "relaxed_in": "r²SCAN", "starting_structure": "a measured one from the Crystallography Open Database"}, "values": {"band_gap_eV": 3.72, "gap_type": "indirect", "valence_top_at": "zone-boundary point k = (0, 0, 0.5)", "conduction_bottom_at": "near k = (0.39, 0, −0.02)", "least_direct_gap_eV": 3.8, "least_direct_gap_at": "zone-boundary point k = (0, 0, 0.5)", "band_gap_with_spin_orbit_eV": 3.68, "least_direct_gap_with_spin_orbit_eV": 3.79}, "measured": ["Measured: band gap 2.95 eV."], "ground_state": {"method": "r²SCAN", "program": "dft", "energy_above_hull_meV_per_atom": 9, "band_gap_eV": 2.8, "band_gap_with_spin_orbit_eV": 2.77, "magnetic_order": "none"}, "run_times": {"this_property": ["HSE06 single point with band energies, 2 runs (24 atoms): 31 s (12 k-points, bands at 2 k-points) and 81 s (32 k-points, bands at 4 k-points) on 16 vCPUs (AMD EPYC).", "HSE06+SOC single point with band energies (24 atoms, 12 k-points, bands at 2 k-points): 3.1 min on 32 vCPUs (AMD EPYC).", "Together these used 2.1 vCPU-hours."]}}